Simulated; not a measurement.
{"formula": "KPbCr2F9", "space_group": "Pnma", "property": "electric field gradients and quadrupole couplings", "method": {"name": "r²SCAN+U (U = 1 eV on Cr)", "program": "dft", "known_error": "In our tests on 74 crystals, none a known magnet or with a U, 83 quadrupole couplings lay typically 10% from the measured ones, but small ones can be far off, and in four salts with nearly degenerate d orbitals Fe's Mössbauer splittings were mostly 1.6 to 3 times too large."}, "notes": ["The gradients are for atoms at rest. Vzz is the tensor's principal value of largest size. A coupling is the size of eQVzz/h, for the isotope's tabulated quadrupole moment Q (Stone, IAEA, INDC(NDS)-0833, 2021). A site's number counts its element's sites in the structure's order.", "Spin–orbit coupling is left out, which can move the gradients at and beside Pb. In our tests it moved some heavy elements' by next to nothing, and Bi's in Bi₂Se₃ by over half.", "We haven't compared a gradient at Pb with measurement, so the known error doesn't cover it.", "The gradients are those of the magnetic state, whose order, uneven filling of the orbitals or slight distortion can give a site a gradient or an asymmetry that the structure's symmetry forbids. Where it makes a site's atoms differ, the largest is given. An NQR line leaves out the hyperfine field of that order, which would split it.", "The remaining notes are on the crystal's structure and ground state.", "In our tests on five chlorides and bromides, the gap in r²SCAN with a U was up to 1.5 eV too narrow. We have tested no fluoride, whose gap may be several eV too narrow.", "r²SCAN+U can choose the wrong magnetic order, or give one to a crystal that really has none."], "caution": "Some of these results are doubtful; see the notes after them.", "values": {"sites": {"K": {"Vzz_1e21_V_per_m2": -1.88, "asymmetry": 0.65, "Vzz_axis": "at 26° to its shortest bond (to F)", "isotope": "39K", "quadrupole_coupling_size_MHz": 2.74, "highest_NQR_line_MHz": 1.46}, "Pb": {"Vzz_1e21_V_per_m2": -10.6, "asymmetry": 0.85}, "Cr1": {"Vzz_1e21_V_per_m2": -0.44, "asymmetry": 0.78, "isotope": "53Cr", "quadrupole_coupling_size_MHz": 1.59, "highest_NQR_line_MHz": 0.87}, "Cr2": {"Vzz_1e21_V_per_m2": -0.6, "asymmetry": 0.92, "isotope": "53Cr", "quadrupole_coupling_size_MHz": 2.18, "highest_NQR_line_MHz": 1.24}, "F1": {"Vzz_1e21_V_per_m2": 7.11, "asymmetry": 0.5}, "F2": {"Vzz_1e21_V_per_m2": 8.01, "asymmetry": 0.29}, "F3": {"Vzz_1e21_V_per_m2": 11.5, "asymmetry": 0.08}, "F4": {"Vzz_1e21_V_per_m2": 7.36, "asymmetry": 0.5}, "F5": {"Vzz_1e21_V_per_m2": 12.6, "asymmetry": 0.07}, "F6": {"Vzz_1e21_V_per_m2": 7.07, "asymmetry": 0.18}}}, "structure": {"cell": {"a": 9.811, "b": 5.403, "c": 13.956}, "sites": [["K", "4c", 0.2324, 0.25, 0.2026], ["Pb", "4c", 0.4449, 0.25, 0.8902], ["Cr", "4c", 0.0667, 0.25, 0.843], ["Cr", "4c", 0.268, 0.25, 0.4934], ["F", "4c", 0.1486, 0.25, 0.3881], ["F", "4c", 0.2437, 0.25, 0.7899], ["F", "4c", 0.3833, 0.25, 0.606], ["F", "8d", 0.0148, 0.0121, 0.751], ["F", "8d", 0.1207, 0.0018, 0.935], ["F", "8d", 0.1548, 0.0083, 0.5517]], "relaxed_in": "r²SCAN+U (U = 1 eV on Cr)", "starting_structure": "a measured one from the Crystallography Open Database"}, "ground_state": {"method": "r²SCAN+U", "program": "dft", "energy_above_hull_meV_per_atom": 0, "magnetic_order": "ferrimagnetic"}, "notes_on_the_results": {"notes": ["Where the asymmetry is near 1, Vzz's sign and axis say little.", "The remaining notes are on the crystal's structure and ground state.", "Its opposed Cr moments are equal, as in an antiferromagnet, and it counts as ferrimagnetic only because no symmetry relates their sites."]}, "run_times": {"this_property": ["r²SCAN+U single point with electric field gradients (52 atoms, 60 k-points, spin-polarised): 79 s on 16 vCPUs (AMD EPYC)."]}}